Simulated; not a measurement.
{"formula": "ThAu", "space_group": "Cmcm", "property": "plasma frequency and Fermi velocity", "method": {"name": "r²SCAN", "program": "The DFT code and BoltzTraP2 26.3.1", "known_error": "In our tests on 28 metals, its plasma frequencies missed the measured ones by 13% in the median and were mostly too high, most of all in the magnets Fe and FeSn, at 1.7 and 2.6 times the measured."}, "notes": ["BoltzTraP2 interpolated the bands from 808 irreducible k-points. The sums over the Fermi surface are at 300 K, without spin–orbit coupling. The plasma frequency is Drude's, unscreened. All electrons are taken to have one mean free path λ, which isn't calculated. Correlations that make electrons heavier are left out.", "These are the figures of the magnetic order that is given, and can change much with that order."], "caution": "The crystal's structure or ground state is in some doubt; see the notes after the results.", "values": {"plasma_frequency_eV": 3.9, "rms_fermi_velocity_1e5_m_per_s": 4.37, "resistivity_times_mean_free_path_1e-16_ohm_m2": 15.9, "lowest_plasma_frequency_eV": 3.13, "highest_plasma_frequency_eV": 4.36, "resistivity_times_mean_free_path_along_best_axis_1e-16_ohm_m2": 13.3, "resistivity_times_mean_free_path_along_worst_axis_1e-16_ohm_m2": 24.7, "spin_polarisation_of_current_percent": -8}, "structure": {"cell": {"a": 3.891, "b": 11.809, "c": 4.588}, "sites": [["Th", "4c", 0, 0.1445, 0.25], ["Au", "4c", 0, 0.4209, 0.25]], "relaxed_in": "r²SCAN", "starting_structure": "a calculated one from the Materials Project"}, "ground_state": {"method": "r²SCAN", "program": "dft", "energy_above_hull_meV_per_atom": 0, "magnetic_order": "ferromagnetic", "kind_of_order_is_decided_in_this_method": false}, "notes_on_the_results": {"notes": ["The plasma frequency is 4.36 eV along a, 4.10 along c and 3.13 along b, with a root mean square of 3.90.", "The resistivity times λ is 13.3 × 10⁻¹⁶ Ω m² along a, 13.7 along c and 24.7 along b, with a harmonic mean of 15.9.", "The mean plasma frequency is 2.64 eV for the majority spin and 2.87 eV for the minority spin, which add in squares. In these sums the two spins have 0.36 and 0.45 states per eV and atom, with root-mean-square velocities of 4.45 and 4.31 × 10⁵ m/s. With one relaxation time, the current's spin polarisation is 8%, in favour of the minority spin.", "The remaining notes are on the crystal's structure and ground state.", "The magnetic order is undecided, since the lowest states are too close to rank with confidence. DFT often gives a metal weak moments that the real one lacks, so this one's may not be real.", "The moments vanish in a run with spin–orbit coupling, so the magnetic order that is given may exist only without it."]}, "run_times": {"this_property": ["r²SCAN single point with band energies, 5 runs (4 atoms, 1,920 k-points, spin-polarised): from 26 s (bands at 808 k-points) to 41 s (bands at 132 k-points) on 16 vCPUs (AMD EPYC), summing to 2.9 min.", "BoltzTraP2, band interpolation and Boltzmann transport, 3 runs (4 atoms, 11 bands): from 8 s (132 irreducible k-points) to 14 s (808 irreducible k-points) on 4 vCPUs (AMD EPYC), summing to 32 s.", "Together these used 48 vCPU-minutes."]}}